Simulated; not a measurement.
{"subject": "A step of wet etching: the Si–Si bond of Si(SiH₃)F₂–SiH₃, attacked in water by HO₂⁻, as an oxidant, with 3 further water molecules", "context": "The cluster is a free molecule that stands for one site of silicon, with no lattice to hold it. The etchant is met in the SC-1 clean. Clusters and etchants are crossed systematically, so this needn't be a workable etch, and one step's rate isn't a film's etch rate.", "cluster_smiles": "F[Si:1](F)([SiH3])[SiH3:2]", "etchant_smiles": "[O-:3][OH:4]", "numbered_atoms": "1 is the centre, 2 leaves it, and 3 or an atom like it attacks, and parts from 4. Protons on N, O, S and halogens are free to move, so the names are of the starting forms.", "total_charge": -1, "method": {"search": "A learned potential (OrbMol-v2), with a correction for the solvent that we fitted to DFT, searched at random for the complexes, intermediates and saddles, with protons passing directly or by way of the other molecules. It kept only paths on which the named etchant breaks the named bond, though a water may bind the centre too, and which leave the cluster's other bonds whole. So an attack by another of the molecules, on another bond or on a capping group may be faster. Most of that search ran on a quicker network that we taught to copy the potential, which then refined the lowest. All structures are closed shells, so no path by way of radicals, or of the solid's own electrons and holes, was searched.", "structures_and_vibrations": "B3LYP-D4 in PySCF, in a C-PCM continuum of water with SMD's radii (but at least 2 Å for metals), then converged the lowest candidates, followed each saddle downhill to both its ends by relaxations in short steps, and gave the vibrations, by differences of its forces. Its basis is def2-SVP on H to F, and def2-TZVP on heavier atoms without the main groups' f functions, with diffuse functions on N, chalcogens and halogens. Every structure, vibration and energy here is from DFT or beyond. ", "energies": "Final energies are single points by PySCF, in the def2-TZVPD basis with density fitting, in SMD's continuum of water at 25 °C, with SMD18's radii for Br and I and at least 2 Å for each metal. Elements past Kr have def2's scalar-relativistic core potentials, and there is no other relativity, no spin–orbit coupling and no counterpoise correction. The second continuum is C-PCM, with 1.2 times the van der Waals radii (1.32 Å for H, and at least 2.4 Å for metals) and no surface tensions. The values in a vacuum are on the same structures. There most ions with two or more negative charges don't bind their last electrons, which only the basis holds in. CCSD(T) is a composite estimate of its basis limit in a vacuum, with ωB97M-V's solvation energy added: Hartree–Fock in quadruple zeta, MP2's correlation extrapolated from triple and quadruple zeta (both by PySCF), and Psi4's DLPNO-CCSD(T) less its local MP2 in triple zeta, with its normal cut-offs, but for a tight one on pairs and looser ones on triples. The bases are jun-cc-pV(n+d)Z for H, B to F and Al to Cl, cc-pwCVnZ for the d block, and aug-cc-pwCVnZ less its highest diffuse shell for the heavier p block, with core potentials from Cu on. The d block's outer cores and the heavier p block's d shells are correlated, and other cores are frozen. On 14 small reactions of ours, the local approximation was 0.014 eV (0.6% of their mean size) from canonical CCSD(T) on average, and at most 0.04 eV (3%), and bound every complex a little too weakly.", "charges_and_bond_orders": "Charges, Wiberg's bond orders (both in intrinsic atomic orbitals) and frontier levels are ωB97M-V's in SMD. Atoms are numbered by their lines in that point's own structure, and angles are in degrees.", "free_energies": "A free energy adds to each method's energy the zero-point and thermal terms of a rigid rotor and harmonic oscillator, with Grimme's free-rotor entropy for soft modes, at 1 mol/L. Each state is the lowest arrangement that was found for it, with no symmetry number or entropy of conformers, so values are for one bond. Changes of conformer and of hydrogen bonds, the moves of protons away from an intermediate's centre or within the reactants' and products' complexes, and a metal's uptake of water are all taken to be fast.", "barriers_and_rates": "The barrier is the largest rise in free energy along the path, from the separate reactants, their complex, or any intermediate that is reached before that rise's top. B3LYP-D4, with estimated thermal terms, judges which minima off the path are so reached. But where such a minimum seemed deep enough to raise the barrier, and its way in lay within about 30 kJ/mol of that top, ωB97M-V at 25 °C settles it for all methods. Every method's barrier is along the path that is lowest by ωB97M-V, which needn't be its own lowest. Rates are Eyring's, with no tunnelling or recrossing. The continuum is that of pure water at 25 °C at every temperature, which is a rough stand-in for a hot or concentrated bath, and its own entropy is counted in the energy. Bringing molecules together costs a gas's entropy here, so a barrier from the separate reactants probably grows too fast with temperature, by roughly 15 kJ/mol in 100 K, and these rates give no reliable activation energy. One sort of minimum off the path doesn't count towards the barrier: one with another of the molecules on its centre, if breaking the named bond from there was found to be clearly easier than returning to the path."}, "known_errors": "These calculations missed their check against measurements, in every method. On 31 measured rates of molecules in water, ωB97M-V's barriers are 13 kJ/mol (17%) off on average, which is over a hundredfold in rate. It orders 49 of 53 clearly different pairs of molecules' rates rightly, but its differences are about as far off as the measured ones are large. Against 19 etch rates of Si, Ge and their compounds, each taken as one site's barrier, it's 27 kJ/mol (30%) off, and orders only 16 of 21 clear pairs rightly, so it doesn't predict selectivities. Its 22 activation energies are 30 kJ/mol (51%) too low on average. No molecule tested an oxidation, fluoride's attack on Si, or any bond of Si or Ge but Si–O, and nothing tested HfO₂, ZrO₂, a low-k film or any III–V compound but AlN. For Si–Si and Si–H bonds, ωB97M-V's barriers are 4 kJ/mol (5%) off on average against five etch rates of silicon, in baths with no oxidant. In our oxidations by peroxides, ωB97M-V is on average 14 kJ/mol (about 12% of the barrier) above CCSD(T) at 100 highest saddles whose O–O is over 1.7 Å, by up to 49, but on average level with it at 292 shorter ones. So a barrier with a long O–O is probably too high, and its choice between two mechanisms with unlike O–O lengths is unreliable. The products' complex is the lowest oxidised form that was found, which may lie further steps beyond the last saddle. In our own tests, three new searches in place of the one, with an earlier and less thorough way of following them up, moved 102 barriers by 4 kJ/mol (6%) on average, 13 of them by over 10, and by at most 26. Converging and vibrating the structures again in a triple-zeta basis on every atom moved 21 smaller cases' barriers by 1.2 kJ/mol (1.4%) on average, and by at most 4. The forces leave out the grid's response. Adding it, on a finer grid, moved 34 structures' free energies by 0.3 kJ/mol on average (0.4% of a typical barrier), and by at most 3.", "separate_reactants": {"about": "The zero of every level is the cluster alone at 1 mol/L, and the etchant together with its waters at 1 mol/L, each in the continuum. The etchant's waters are arranged as in a further search, for forms with fewer hydrogen bonds, whose softer vibrations lower the free energy. ", "cluster": {"centre": "Si2", "centre's_charge": 1.17, "centre's_neighbours": [{"atoms": "Si2–Si5", "group": "SiH₃, which leaves", "length_ang": 2.356, "bond_order": 0.94, "charge": 0.35}, {"atoms": "Si2–F1", "group": "F", "length_ang": 1.63, "bond_order": 0.62, "charge": -0.58, "hydrogen_bonds_accepted": 0, "angle_from_the_leaving_atom": 108}, {"atoms": "Si2–F3", "group": "F", "length_ang": 1.63, "bond_order": 0.62, "charge": -0.58, "hydrogen_bonds_accepted": 0, "angle_from_the_leaving_atom": 108}, {"atoms": "Si2–Si4", "group": "SiH₃", "length_ang": 2.356, "bond_order": 0.94, "charge": 0.35, "angle_from_the_leaving_atom": 120}], "highest_filled_eV": -9.652, "lowest_empty_eV": 0.825}, "etchant_with_its_waters": {"molecules": "HO₂⁻ + 3 H₂O", "highest_filled_eV": -8.871, "imaginary_modes_counted_as_real_per_cm": ["54i"]}}, "mechanism": "oxidation in several steps", "lowest_path_found": [{"point": "the reactants' complex", "molecules": "Si₃H₆F₂ + HO₂⁻ + 3 H₂O", "free_energy_at_25_C_kJ_per_mol": {"ωB97M-V": 29.8, "PBE0-D3(BJ)": 40.7, "r²SCAN-D4": 32.9, "LC-ωPBE-D3(BJ)": 37.4, "CCSD(T)": 41.0, "ωB97M-V in C-PCM": 26.8}, "energy_without_thermal_terms_by_ωB97M-V_kJ_per_mol": -42.2, "centre": "Si2", "centre's_charge": 1.15, "centre's_neighbours": [{"atoms": "Si2–Si5", "group": "SiH₃, which leaves", "length_ang": 2.339, "bond_order": 0.94, "charge": 0.36}, {"atoms": "Si2–F1", "group": "F", "length_ang": 1.652, "bond_order": 0.58, "charge": -0.61, "hydrogen_bonds_accepted": 0, "angle_from_the_leaving_atom": 106}, {"atoms": "Si2–F3", "group": "F", "length_ang": 1.648, "bond_order": 0.59, "charge": -0.6, "hydrogen_bonds_accepted": 0, "angle_from_the_leaving_atom": 107}, {"atoms": "Si2–Si4", "group": "SiH₃", "length_ang": 2.341, "bond_order": 0.94, "charge": 0.36, "angle_from_the_leaving_atom": 129}]}, {"point": "held point 1", "what": "No lower saddle was found for this part, in which Si2–O7 forms. In its place this is the structure relaxed with Si2–O6 held apart, from which DFT falls to this part's other end when it's let go. But that descent doesn't close the held bond, and stops with those atoms still 2.76 Å apart.", "force_left_on_that_bond_eV_per_ang": 0.08, "free_energy_at_25_C_kJ_per_mol": {"ωB97M-V": 31.6, "PBE0-D3(BJ)": 37.2, "r²SCAN-D4": 30.0, "LC-ωPBE-D3(BJ)": 38.1, "CCSD(T)": 39.4, "ωB97M-V in C-PCM": 31.5}, "energy_without_thermal_terms_by_ωB97M-V_kJ_per_mol": -35.3, "centre": "Si2", "centre's_charge": 1.15, "centre's_neighbours": [{"atoms": "Si2–Si5", "group": "SiH₃, which leaves", "length_ang": 2.348, "bond_order": 0.94, "charge": 0.36}, {"atoms": "Si2–F1", "group": "F", "length_ang": 1.649, "bond_order": 0.58, "charge": -0.6, "hydrogen_bonds_accepted": 0, "angle_from_the_leaving_atom": 105}, {"atoms": "Si2–F3", "group": "F", "length_ang": 1.635, "bond_order": 0.61, "charge": -0.59, "hydrogen_bonds_accepted": 0, "angle_from_the_leaving_atom": 110}, {"atoms": "Si2–Si4", "group": "SiH₃", "length_ang": 2.349, "bond_order": 0.94, "charge": 0.35, "angle_from_the_leaving_atom": 123}, {"atoms": "Si2–O6", "group": "O(O)", "length_ang": 3.767, "bond_order": 0, "charge": -0.62, "hydrogen_bonds_accepted": 2, "angle_from_the_leaving_atom": 72}]}, {"point": "intermediate 1", "what": "an adduct", "molecules": "Si₃H₇O₂F₂⁻ + 3 H₂O", "free_energy_at_25_C_kJ_per_mol": {"ωB97M-V": 18.5, "PBE0-D3(BJ)": 26.0, "r²SCAN-D4": 18.5, "LC-ωPBE-D3(BJ)": 24.7, "CCSD(T)": 28.5, "ωB97M-V in C-PCM": 14.5}, "energy_without_thermal_terms_by_ωB97M-V_kJ_per_mol": -59.4, "centre": "Si2", "centre's_charge": 1.16, "centre's_neighbours": [{"atoms": "Si2–Si5", "group": "SiH₃, which leaves", "length_ang": 2.35, "bond_order": 0.93, "charge": 0.33}, {"atoms": "Si2–F1", "group": "F", "length_ang": 1.656, "bond_order": 0.58, "charge": -0.6, "hydrogen_bonds_accepted": 0, "angle_from_the_leaving_atom": 118}, {"atoms": "Si2–F3", "group": "F", "length_ang": 1.712, "bond_order": 0.49, "charge": -0.65, "hydrogen_bonds_accepted": 0, "angle_from_the_leaving_atom": 94}, {"atoms": "Si2–Si4", "group": "SiH₃", "length_ang": 2.351, "bond_order": 0.93, "charge": 0.33, "angle_from_the_leaving_atom": 123}, {"atoms": "Si2–O7", "group": "OH(O)", "length_ang": 2.01, "bond_order": 0.33, "charge": -0.42, "hydrogen_bonds_accepted": 0, "angle_from_the_leaving_atom": 87}]}, {"point": "saddle 1", "what": "Between the two ends of its descents, Si5–O6 forms and Si2–O7 breaks.", "unstable_mode_per_cm": "44i", "that_mode_mostly_changes": ["Si5–O6"], "free_energy_at_25_C_kJ_per_mol": {"ωB97M-V": 21.8, "PBE0-D3(BJ)": 28.6, "r²SCAN-D4": 24.0, "LC-ωPBE-D3(BJ)": 29.8, "CCSD(T)": 33.2, "ωB97M-V in C-PCM": 15.2}, "energy_without_thermal_terms_by_ωB97M-V_kJ_per_mol": -56.3, "centre": "Si2", "centre's_charge": 1.13, "centre's_neighbours": [{"atoms": "Si2–Si5", "group": "SiH₃(O), which leaves", "length_ang": 2.359, "bond_order": 0.91, "charge": 0.38}, {"atoms": "Si2–F1", "group": "F", "length_ang": 1.685, "bond_order": 0.53, "charge": -0.63, "hydrogen_bonds_accepted": 0, "angle_from_the_leaving_atom": 100}, {"atoms": "Si2–F3", "group": "F", "length_ang": 1.653, "bond_order": 0.59, "charge": -0.6, "hydrogen_bonds_accepted": 0, "angle_from_the_leaving_atom": 117}, {"atoms": "Si2–Si4", "group": "SiH₃", "length_ang": 2.352, "bond_order": 0.93, "charge": 0.33, "angle_from_the_leaving_atom": 125}, {"atoms": "Si2–O7", "group": "OH(O)", "length_ang": 2.172, "bond_order": 0.25, "charge": -0.42, "hydrogen_bonds_accepted": 0, "angle_from_the_leaving_atom": 81}], "other_changing_bonds": [{"atoms": "Si5–O6", "length_ang": 2.372, "bond_order": 0.14}]}, {"point": "intermediate 2", "what": "an intermediate with the bond whole", "molecules": "Si₃H₇O₂F₂⁻ + 3 H₂O", "free_energy_at_25_C_kJ_per_mol": {"ωB97M-V": 18.7, "PBE0-D3(BJ)": 24.3, "r²SCAN-D4": 19.4, "LC-ωPBE-D3(BJ)": 29.2, "CCSD(T)": 29.1, "ωB97M-V in C-PCM": 7.1}, "energy_without_thermal_terms_by_ωB97M-V_kJ_per_mol": -59.3, "centre": "Si2", "centre's_charge": 1.09, "centre's_neighbours": [{"atoms": "Si2–Si5", "group": "SiH₃(O), which leaves", "length_ang": 2.374, "bond_order": 0.88, "charge": 0.48}, {"atoms": "Si2–F1", "group": "F", "length_ang": 1.65, "bond_order": 0.6, "charge": -0.6, "hydrogen_bonds_accepted": 0, "angle_from_the_leaving_atom": 112}, {"atoms": "Si2–F3", "group": "F", "length_ang": 1.658, "bond_order": 0.57, "charge": -0.61, "hydrogen_bonds_accepted": 0, "angle_from_the_leaving_atom": 108}, {"atoms": "Si2–Si4", "group": "SiH₃", "length_ang": 2.361, "bond_order": 0.93, "charge": 0.33, "angle_from_the_leaving_atom": 124}]}, {"point": "saddle 2", "what": "Between the two ends of its descents, Si2–O6 forms and Si5–O6 breaks.", "unstable_mode_per_cm": "71i", "that_mode_mostly_changes": ["Si5–O6", "Si2–O6"], "free_energy_at_25_C_kJ_per_mol": {"ωB97M-V": 28.8, "PBE0-D3(BJ)": 37.2, "r²SCAN-D4": 29.4, "LC-ωPBE-D3(BJ)": 38.9, "CCSD(T)": 37.3, "ωB97M-V in C-PCM": 22.3}, "energy_without_thermal_terms_by_ωB97M-V_kJ_per_mol": -48.0, "centre": "Si2", "centre's_charge": 1.13, "centre's_neighbours": [{"atoms": "Si2–Si5", "group": "SiH₃(O), which leaves", "length_ang": 2.333, "bond_order": 0.93, "charge": 0.44}, {"atoms": "Si2–F1", "group": "F", "length_ang": 1.647, "bond_order": 0.59, "charge": -0.6, "hydrogen_bonds_accepted": 0, "angle_from_the_leaving_atom": 112}, {"atoms": "Si2–F3", "group": "F", "length_ang": 1.645, "bond_order": 0.6, "charge": -0.6, "hydrogen_bonds_accepted": 0, "angle_from_the_leaving_atom": 108}, {"atoms": "Si2–Si4", "group": "SiH₃", "length_ang": 2.358, "bond_order": 0.94, "charge": 0.34, "angle_from_the_leaving_atom": 124}, {"atoms": "Si2–O6", "group": "O(O)(Si)", "length_ang": 2.783, "bond_order": 0.08, "charge": -0.54, "hydrogen_bonds_accepted": 2, "angle_from_the_leaving_atom": 49}], "other_changing_bonds": [{"atoms": "Si5–O6", "length_ang": 2.149, "bond_order": 0.21}]}, {"point": "intermediate 3", "what": "an adduct", "molecules": "Si₃H₇O₂F₂⁻ + 3 H₂O", "free_energy_at_25_C_kJ_per_mol": {"ωB97M-V": -35.1, "PBE0-D3(BJ)": -28.0, "r²SCAN-D4": -36.6, "LC-ωPBE-D3(BJ)": -25.4, "CCSD(T)": -28.1, "ωB97M-V in C-PCM": -44.2}, "energy_without_thermal_terms_by_ωB97M-V_kJ_per_mol": -114.1, "centre": "Si2", "centre's_charge": 1.18, "centre's_neighbours": [{"atoms": "Si2–Si5", "group": "SiH₃, which leaves", "length_ang": 2.359, "bond_order": 0.91, "charge": 0.3}, {"atoms": "Si2–F1", "group": "F", "length_ang": 1.678, "bond_order": 0.55, "charge": -0.6, "hydrogen_bonds_accepted": 1, "angle_from_the_leaving_atom": 113}, {"atoms": "Si2–F3", "group": "F", "length_ang": 1.751, "bond_order": 0.44, "charge": -0.66, "hydrogen_bonds_accepted": 0, "angle_from_the_leaving_atom": 91}, {"atoms": "Si2–Si4", "group": "SiH₃", "length_ang": 2.367, "bond_order": 0.88, "charge": 0.3, "angle_from_the_leaving_atom": 128}, {"atoms": "Si2–O7", "group": "O(O)", "length_ang": 1.807, "bond_order": 0.53, "charge": -0.55, "hydrogen_bonds_accepted": 1, "angle_from_the_leaving_atom": 94}]}, {"point": "saddle 3", "what": "Between the two ends of its descents, Si5–O6 forms, Si2–Si5 breaks, O6–O7 breaks and H21 moves from O9 to O7.", "unstable_mode_per_cm": "383i", "that_mode_mostly_changes": ["O6–O7", "Si5–O6"], "free_energy_at_25_C_kJ_per_mol": {"ωB97M-V": -5.1, "PBE0-D3(BJ)": -11.7, "r²SCAN-D4": -43.0, "LC-ωPBE-D3(BJ)": 18.9, "CCSD(T)": -9.1, "ωB97M-V in C-PCM": -12.4}, "energy_without_thermal_terms_by_ωB97M-V_kJ_per_mol": -77.7, "centre": "Si2", "centre's_charge": 1.34, "centre's_neighbours": [{"atoms": "Si2–Si5", "group": "SiH₃, which leaves", "length_ang": 2.484, "bond_order": 0.65, "charge": 0.25}, {"atoms": "Si2–F1", "group": "F", "length_ang": 1.683, "bond_order": 0.51, "charge": -0.63, "hydrogen_bonds_accepted": 0, "angle_from_the_leaving_atom": 166}, {"atoms": "Si2–F3", "group": "F", "length_ang": 1.666, "bond_order": 0.55, "charge": -0.61, "hydrogen_bonds_accepted": 0, "angle_from_the_leaving_atom": 90}, {"atoms": "Si2–Si4", "group": "SiH₃", "length_ang": 2.359, "bond_order": 0.88, "charge": 0.25, "angle_from_the_leaving_atom": 95}, {"atoms": "Si2–O6", "group": "O(O)", "length_ang": 1.69, "bond_order": 0.69, "charge": -0.59, "hydrogen_bonds_accepted": 0, "angle_from_the_leaving_atom": 72}], "other_changing_bonds": [{"atoms": "Si5–O6", "length_ang": 2.524, "bond_order": 0.15}, {"atoms": "O6–O7", "length_ang": 1.619, "bond_order": 0.8}], "other_imaginary_modes_counted_as_real_per_cm": ["10i"]}, {"point": "the products' complex", "molecules": "Si₃H₇O₂F₂⁻ + 3 H₂O", "free_energy_at_25_C_kJ_per_mol": {"ωB97M-V": -583.7, "PBE0-D3(BJ)": -549.6, "r²SCAN-D4": -568.8, "LC-ωPBE-D3(BJ)": -566.4, "CCSD(T)": -586.0, "ωB97M-V in C-PCM": -591.2}, "energy_without_thermal_terms_by_ωB97M-V_kJ_per_mol": -671.1, "centre": "Si2", "centre's_charge": 1.59, "centre's_neighbours": [{"atoms": "Si2–Si5", "group": "SiH₃(O), which leaves", "length_ang": 3.035, "bond_order": 0, "charge": 1.02}, {"atoms": "Si2–F1", "group": "F", "length_ang": 1.731, "bond_order": 0.46, "charge": -0.63, "hydrogen_bonds_accepted": 1}, {"atoms": "Si2–F3", "group": "F", "length_ang": 1.767, "bond_order": 0.44, "charge": -0.65, "hydrogen_bonds_accepted": 0}, {"atoms": "Si2–Si4", "group": "SiH₃", "length_ang": 2.348, "bond_order": 0.88, "charge": 0.28}, {"atoms": "Si2–O7", "group": "O(Si)", "length_ang": 1.684, "bond_order": 0.66, "charge": -1.0, "hydrogen_bonds_accepted": 1}, {"atoms": "Si2–O10", "group": "OH", "length_ang": 1.687, "bond_order": 0.69, "charge": -0.87, "hydrogen_bonds_accepted": 1}]}], "barrier": {"at_25_C_kJ_per_mol": {"ωB97M-V": 31.6, "PBE0-D3(BJ)": 40.7, "r²SCAN-D4": 32.9, "LC-ωPBE-D3(BJ)": 44.4, "CCSD(T)": 41.0, "ωB97M-V in C-PCM": 31.9}, "range_over_the_methods_kJ_per_mol": 12.8, "that_range_as_percent_of_ωB97M-V's_barrier": 41, "by_ωB97M-V_it_runs": "from the separate reactants to held point 1", "its_parts_by_ωB97M-V_kJ_per_mol": {"energy_in_a_vacuum": -77.2, "the_continuum": 42.0, "zero_point_energy": 9.8, "thermal_enthalpy": -2.8, "minus_T_times_entropy": 59.9}, "the_same_rise_by_the_structures'_B3LYP-D4_kJ_per_mol": 35.2}, "rates": [{"celsius": 25, "barrier_by_ωB97M-V_kJ_per_mol": 31.6, "log10_of_the_rate_per_second_with_1_mol_per_L_of_etchant": {"ωB97M-V": 7.3, "PBE0-D3(BJ)": 5.7, "r²SCAN-D4": 7.0, "LC-ωPBE-D3(BJ)": 5.0, "CCSD(T)": 5.6, "ωB97M-V in C-PCM": 7.2}, "log10_of_the_dilute_rate_constant_from_the_separate_reactants_by_ωB97M-V_L_per_mol_s": 7.3}, {"celsius": 80, "barrier_by_ωB97M-V_kJ_per_mol": 42.4, "log10_of_the_rate_per_second_with_1_mol_per_L_of_etchant": {"ωB97M-V": 6.6, "PBE0-D3(BJ)": 5.2, "r²SCAN-D4": 6.4, "LC-ωPBE-D3(BJ)": 5.4, "CCSD(T)": 5.2, "ωB97M-V in C-PCM": 6.6}}], "other_minima": [{"point": "intermediate 4", "what": "an adduct", "molecules": "Si₃H₇OF₂⁻ + H₂O₂ + 2 H₂O", "free_energy_at_25_C_kJ_per_mol": {"ωB97M-V": -37.6, "PBE0-D3(BJ)": -31.5, "r²SCAN-D4": -34.9, "LC-ωPBE-D3(BJ)": -32.6, "CCSD(T)": -25.7, "ωB97M-V in C-PCM": -43.4}, "energy_without_thermal_terms_by_ωB97M-V_kJ_per_mol": -121.6, "centre": "Si2", "centre's_charge": 1.18, "centre's_neighbours": [{"atoms": "Si2–Si5", "group": "SiH₃, which leaves", "length_ang": 2.355, "bond_order": 0.91, "charge": 0.32}, {"atoms": "Si2–F1", "group": "F", "length_ang": 1.732, "bond_order": 0.46, "charge": -0.66, "hydrogen_bonds_accepted": 0, "angle_from_the_leaving_atom": 94}, {"atoms": "Si2–F3", "group": "F", "length_ang": 1.859, "bond_order": 0.36, "charge": -0.64, "hydrogen_bonds_accepted": 1, "angle_from_the_leaving_atom": 85}, {"atoms": "Si2–Si4", "group": "SiH₃", "length_ang": 2.355, "bond_order": 0.91, "charge": 0.29, "angle_from_the_leaving_atom": 124}, {"atoms": "Si2–O8", "group": "OH", "length_ang": 1.692, "bond_order": 0.69, "charge": -0.88, "hydrogen_bonds_accepted": 1, "angle_from_the_leaving_atom": 119}]}], "ways_into_side_wells": [{"from": "the reactants' complex", "to": "intermediate 4", "point": "held point 2", "what": "No lower saddle was found for this part, in which Si2–O10 forms and H22 moves from O10 to O6. In its place this is the structure relaxed with Si2–O10 held apart, from which DFT falls to the bonded side when it's let go.", "force_left_on_that_bond_eV_per_ang": 0.03, "free_energy_at_25_C_kJ_per_mol": {"ωB97M-V": 31.1, "PBE0-D3(BJ)": 42.6, "r²SCAN-D4": 34.8, "LC-ωPBE-D3(BJ)": 39.4, "CCSD(T)": 39.9, "ωB97M-V in C-PCM": 29.3}, "energy_without_thermal_terms_by_ωB97M-V_kJ_per_mol": -38.1, "centre": "Si2", "centre's_charge": 1.14, "centre's_neighbours": [{"atoms": "Si2–Si5", "group": "SiH₃, which leaves", "length_ang": 2.349, "bond_order": 0.94, "charge": 0.39}, {"atoms": "Si2–F1", "group": "F", "length_ang": 1.645, "bond_order": 0.6, "charge": -0.6, "hydrogen_bonds_accepted": 0, "angle_from_the_leaving_atom": 105}, {"atoms": "Si2–F3", "group": "F", "length_ang": 1.64, "bond_order": 0.6, "charge": -0.59, "hydrogen_bonds_accepted": 0, "angle_from_the_leaving_atom": 107}, {"atoms": "Si2–Si4", "group": "SiH₃", "length_ang": 2.354, "bond_order": 0.94, "charge": 0.36, "angle_from_the_leaving_atom": 130}, {"atoms": "Si2–O10", "group": "OH₂", "length_ang": 3.369, "bond_order": 0, "charge": -0.84, "hydrogen_bonds_accepted": 0, "angle_from_the_leaving_atom": 78}], "other_imaginary_modes_counted_as_real_per_cm": ["35i"]}], "net_reaction": {"about": "That bond's reaction with the neutral reagent, between separate molecules in the continuum with no explicit water, each at 1 mol/L but for water, which is pure. The path's own products may differ from these, as by taking up water. Against eight measured equilibria, ωB97M-V's net reactions are 28 kJ/mol (109%) too favourable for the four in which HF replaces a borate's OH, and 6 (47%) off on average for the rest.", "smiles": "F[Si](F)([SiH3])[SiH3] + OO >> F[Si](F)([SiH3])O[SiH3] + O", "free_energy_at_25_C_kJ_per_mol": {"ωB97M-V": -549.8, "PBE0-D3(BJ)": -523.6, "r²SCAN-D4": -539.0, "LC-ωPBE-D3(BJ)": -538.9, "CCSD(T)": -560.7, "ωB97M-V in C-PCM": -552.3}, "energy_without_thermal_terms_by_ωB97M-V_kJ_per_mol": -565.6}, "other_saddles_or_held_points": {"about": "These are the structures' own B3LYP-D4 energies, with no thermal terms, above the reactants' complex. None is on the paths above.", "list": [{"between": ["the reactants' complex", "intermediate 2"], "is_a_saddle": true, "energy_kJ_per_mol": 9.7, "changing_bonds_ang": ["Si–O 2.40"]}, {"between": ["the products' complex", "intermediate 2"], "is_a_saddle": true, "energy_kJ_per_mol": 9.9, "changing_bonds_ang": ["Si–Si 2.40", "Si–O 2.21", "Si–O 3.69", "O–O 1.52"]}, {"between": ["intermediate 4", "intermediate 2"], "is_a_saddle": true, "energy_kJ_per_mol": 13.5, "changing_bonds_ang": ["Si–O 3.05", "Si–O 2.20"]}, {"between": ["intermediate 4", "intermediate 3"], "is_a_saddle": true, "energy_kJ_per_mol": 19.1, "changing_bonds_ang": ["Si–O 1.89", "O–H 1.46", "O–H 1.47", "O–H 1.05", "O–H 1.23", "O–H 1.19", "O–H 1.05"]}, {"between": ["intermediate 3", "intermediate 1"], "is_a_saddle": true, "energy_kJ_per_mol": 21.5, "changing_bonds_ang": ["O–H 1.39", "O–H 1.40", "O–H 1.08", "O–H 1.13", "O–H 1.32", "O–H 1.09"]}, {"between": ["the reactants' complex", "intermediate 3"], "is_a_saddle": false, "energy_kJ_per_mol": 27.7, "changing_bonds_ang": ["Si–O 3.77"]}]}, "starts_in_the_search": 7683, "doubts": ["Some of these results are doubtful; see the notes after them."], "series": ["Si–SiH₃, with F or SiH₃ on the centre, in which what changes is the number of SiH₃ groups on the centre", "Si(SiH₃)–SiH₃, with H or F on the centre, in which what changes is the number of F groups on the centre", "Si(SiH₃)–SiH₃, with OH or F on the centre, in which what changes is the number of F groups on the centre", "MF₂ with two M′H₃ groups, one of which leaves, in which what changes is the elements M and M′", "Si(SiH₃)F₂–SiH₃ with each etchant"], "structures_ang": {"the separate cluster": ["F 0.910 0.989 1.767", "Si 0.670 0.075 0.439", "F 2.112 -0.649 0.212", "Si 0.292 1.518 -1.384", "Si -0.909 -1.588 0.980", "H 1.452 2.432 -1.536", "H -0.944 2.298 -1.127", "H 0.124 0.700 -2.611", "H -2.196 -0.929 1.316", "H -0.420 -2.374 2.141", "H -1.090 -2.474 -0.197"], "the reactants' complex": ["F -1.592 1.839 2.362", "Si -0.341 0.919 1.797", "F 0.633 1.005 3.123", "Si -1.180 -1.263 1.686", "Si 0.688 2.193 0.127", "O 1.303 -1.505 -1.447", "O 2.319 -0.819 -2.253", "O -2.070 0.895 -0.461", "O -0.914 -0.612 -2.400", "O 1.700 -0.637 0.949", "H -0.896 -1.920 0.390", "H -2.654 -1.248 1.893", "H -0.584 -2.087 2.774", "H 0.742 1.495 -1.175", "H 2.078 2.522 0.547", "H -0.040 3.479 -0.055", "H 2.787 -1.556 -2.678", "H -2.964 0.564 -0.291", "H -1.706 0.314 -1.180", "H -0.033 -0.985 -2.023", "H -1.432 -1.388 -2.657", "H 1.577 -0.975 -0.011", "H 2.578 -0.231 0.979"], "held point 1": ["F 2.727 1.051 2.710", "Si 1.711 0.709 1.458", "F 0.868 2.108 1.399", "Si 0.335 -1.035 2.221", "Si 3.091 0.501 -0.431", "O -0.321 -0.782 -1.343", "O 0.078 0.400 -0.575", "O -2.675 -1.390 -0.462", "O -2.473 1.273 0.112", "O -0.883 0.203 -3.684", "H 0.757 -1.466 3.581", "H 0.437 -2.198 1.308", "H -1.074 -0.572 2.287", "H 2.813 -0.781 -1.122", "H 4.524 0.517 -0.027", "H 2.850 1.635 -1.359", "H -0.783 0.813 -0.319", "H -1.721 -1.222 -0.791", "H -2.585 -1.968 0.309", "H -2.516 1.452 1.064", "H -2.729 0.322 0.019", "H -1.758 0.607 -3.589", "H -0.672 -0.179 -2.765"], "intermediate 1": ["F -2.423 1.409 0.099", "Si -1.831 -0.130 0.254", "F -3.401 -0.813 0.229", "Si -1.141 -1.228 -1.707", "Si -1.361 -0.920 2.417", "O 0.933 -0.251 0.301", "O -0.060 0.816 0.331", "O 0.745 2.364 -1.640", "O 2.645 0.411 -1.596", "O 2.515 0.405 2.307", "H -0.602 -2.581 -1.397", "H -2.325 -1.447 -2.590", "H -0.133 -0.492 -2.511", "H -0.339 -0.135 3.155", "H -2.608 -0.917 3.236", "H -0.900 -2.335 2.352", "H 0.170 1.433 -0.438", "H 0.167 2.318 -2.417", "H 1.504 1.760 -1.843", "H 2.569 -0.230 -2.318", "H 2.008 0.087 -0.884", "H 1.896 0.146 1.556", "H 1.970 0.329 3.104"], "saddle 1": ["F -2.466 -2.522 0.490", "Si -1.524 -1.198 0.046", "F -1.807 -1.369 -1.573", "Si -2.833 0.517 0.981", "Si 0.576 -1.908 0.854", "O 0.786 0.401 0.352", "O -0.309 0.484 -0.596", "O 3.019 0.608 -1.065", "O 0.680 2.591 1.840", "O 1.027 0.168 -2.883", "H -3.292 1.456 -0.079", "H -2.051 1.300 1.974", "H -4.042 -0.010 1.675", "H 0.325 -3.372 1.159", "H 1.668 -2.001 -0.150", "H 1.039 -1.415 2.179", "H 0.118 0.358 -1.498", "H 3.554 -0.181 -0.886", "H 2.215 0.520 -0.468", "H -0.177 2.571 2.291", "H 0.688 1.758 1.282", "H 1.889 0.335 -2.427", "H 0.914 0.909 -3.499"], "intermediate 2": ["F 1.985 1.224 -1.918", "Si 0.375 1.584 -1.931", "F 0.452 3.041 -2.717", "Si -0.649 0.147 -3.499", "Si -0.479 1.983 0.247", "O 0.053 -0.606 -0.607", "O -0.973 0.098 0.142", "O -1.584 -1.278 2.328", "O 0.835 -2.105 3.221", "O 2.099 -0.965 1.093", "H 0.206 -1.043 -3.757", "H -0.890 0.823 -4.805", "H -1.964 -0.321 -2.987", "H -1.916 2.127 0.657", "H -0.202 3.511 0.204", "H 0.502 1.692 1.338", "H 0.803 -0.725 0.045", "H -2.187 -1.985 2.051", "H -1.366 -0.773 1.489", "H 0.883 -3.073 3.191", "H -0.088 -1.879 2.929", "H 1.705 -1.388 1.900", "H 2.396 -0.091 1.389"], "saddle 2": ["F -0.657 3.347 2.057", "Si -0.564 1.889 1.297", "F -1.801 1.082 2.021", "Si -1.288 2.332 -0.903", "Si 1.412 0.766 1.826", "O 0.574 -0.422 0.243", "O 0.909 0.177 -1.043", "O 1.877 -2.747 0.125", "O -0.637 -1.511 -2.636", "O -1.760 -1.671 -0.131", "H -2.405 3.318 -0.807", "H -0.215 2.957 -1.717", "H -1.813 1.125 -1.581", "H 1.219 -0.527 2.540", "H 1.923 1.611 2.997", "H 2.574 0.907 0.911", "H 0.406 -0.392 -1.676", "H 2.742 -2.598 0.533", "H 1.409 -1.867 0.196", "H -0.144 -2.319 -2.847", "H -1.152 -1.731 -1.823", "H -0.914 -1.193 0.105", "H -1.695 -2.530 0.311"], "intermediate 3": ["F 0.652 -0.976 1.441", "Si 0.251 -1.540 -0.088", "F 0.109 -3.149 0.587", "Si -2.036 -1.700 -0.679", "Si 2.127 -2.175 -1.369", "O 1.511 0.794 -0.787", "O 0.206 0.138 -0.758", "O -0.686 3.330 1.780", "O -1.470 2.263 -0.595", "O 1.519 1.686 1.784", "H -2.845 -2.065 0.521", "H -2.664 -0.490 -1.277", "H -2.212 -2.808 -1.662", "H 3.404 -1.985 -0.620", "H 2.071 -3.624 -1.719", "H 2.257 -1.435 -2.654", "H 1.564 1.201 0.120", "H -1.069 2.964 0.942", "H -1.323 3.096 2.473", "H -0.905 1.450 -0.660", "H -2.380 1.939 -0.665", "H 0.733 2.283 1.857", "H 1.185 0.805 2.027"], "saddle 3": ["F 1.897 -1.299 1.239", "Si 0.248 -1.478 0.953", "F 0.260 -2.992 1.649", "Si -0.486 0.217 2.420", "Si -2.002 -1.914 -0.006", "O 0.329 -1.261 -0.721", "O 1.694 -0.700 -1.387", "O -0.054 2.605 -0.881", "O 2.301 1.548 0.035", "O 0.263 0.965 -3.078", "H -1.401 -0.366 3.442", "H 0.580 0.963 3.148", "H -1.287 1.214 1.652", "H -2.079 -3.052 -0.970", "H -2.948 -2.276 1.102", "H -2.628 -0.740 -0.683", "H 1.242 -0.178 -2.098", "H -0.785 2.317 -0.315", "H 0.762 2.278 -0.428", "H 2.468 1.356 0.970", "H 2.163 0.665 -0.395", "H -0.580 0.551 -3.316", "H 0.045 1.579 -2.333"], "the products' complex": ["F -0.594 0.881 -0.975", "Si -0.922 -0.265 0.280", "F -1.289 -1.404 1.581", "Si -3.129 -0.586 -0.450", "Si 0.709 -2.821 0.150", "O 2.554 -0.095 -1.585", "O 0.306 -1.273 -0.277", "O 1.550 2.556 -1.398", "O 1.608 2.695 1.378", "O -0.469 0.894 1.421", "H -3.368 -2.026 -0.756", "H -4.099 -0.218 0.622", "H -3.516 0.185 -1.666", "H 1.239 -2.896 1.532", "H 1.778 -3.239 -0.789", "H -0.443 -3.741 0.006", "H 1.756 -0.484 -1.173", "H 0.707 2.061 -1.384", "H 1.696 2.739 -0.442", "H 2.363 0.867 -1.574", "H 1.275 3.524 1.753", "H -0.553 0.573 2.331", "H 0.842 2.072 1.413"], "intermediate 4": ["F 2.400 0.569 -0.727", "Si 1.102 0.532 0.419", "F -0.277 0.510 1.665", "Si -0.266 2.012 -0.801", "Si 2.447 1.196 2.234", "O -2.351 -1.108 1.639", "O -1.688 -2.130 0.865", "O 0.878 -1.120 0.131", "O 0.239 -1.676 -2.474", "O -2.369 -1.534 -1.655", "H 0.260 2.384 -2.147", "H -0.473 3.289 -0.057", "H -1.622 1.426 -1.015", "H 1.994 2.511 2.774", "H 3.898 1.343 1.919", "H 2.345 0.222 3.360", "H -2.000 -1.934 -0.067", "H 0.075 -1.508 0.538", "H -1.639 -0.420 1.710", "H -2.630 -0.599 -1.659", "H 0.551 -0.948 -3.032", "H 0.587 -1.474 -1.570", "H -1.461 -1.542 -2.051"], "held point 2": ["F -2.755 -0.636 2.251", "Si -1.947 0.176 1.070", "F -2.787 1.583 1.009", "Si -2.467 -1.039 -0.878", "Si 0.146 0.685 2.007", "O 0.905 -0.139 -0.206", "O 0.339 -1.478 -0.284", "O 3.463 -0.501 0.530", "O 2.152 -0.107 -2.622", "O -0.455 1.869 -1.432", "H -2.381 -2.494 -0.596", "H -1.661 -0.684 -2.065", "H -3.895 -0.735 -1.191", "H 0.948 -0.510 2.364", "H -0.310 1.200 3.352", "H 0.896 1.830 1.443", "H 0.705 -1.919 0.503", "H 3.442 -0.669 1.484", "H 2.508 -0.364 0.276", "H 1.686 -0.100 -1.744", "H 1.515 0.285 -3.237", "H 0.024 1.100 -1.026", "H -0.068 2.648 -1.008"]}, "notes_on_the_results": {"doubts": ["A side branch leads to intermediate 4, with another of the molecules bound to the centre. By our calculation of a like case, in which that molecule is the etchant, breaking the named bond from there, or one like it, is easier than returning to the path. That rival reaction may well be the main one, and the barrier leaves its branch out.", "The highest point of the climb is held point 1, and no saddle, so the barrier is only a rough one."]}, "run_times": ["search by a learned potential (OrbMol-v2) plus a model of solvation, 5 runs (11 to 23 atoms): 17 to 1,134 s each on 16 vCPUs (AMD EPYC, Intel Xeon).", "convergence of saddles, with the descents to their ends, by B3LYP-D4 in C-PCM water, in PySCF, 13 runs (23 atoms): 338 to 838 s each on 8 vCPUs (AMD EPYC, Intel Xeon).", "relaxation of the lowest candidates by B3LYP-D4 in C-PCM water, in PySCF, 6 runs (23 atoms): 197 to 345 s each on 8 vCPUs (AMD EPYC).", "vibrations by B3LYP-D4 in C-PCM water, in PySCF, 11 runs (23 atoms): 454 to 736 s each on 16 vCPUs (AMD EPYC, Intel Xeon).", "def2-TZVPD single points in PySCF, in four functionals in SMD water, and in ωB97M-V also in C-PCM and a vacuum, 22 runs (3 to 23 atoms): 18 to 923 s each on 4 vCPUs (AMD EPYC, Intel Xeon).", "relaxation of the lowest candidates by B3LYP-D4 in C-PCM water, in PySCF, 6 runs (3 to 12 atoms): 17 to 227 s each on 4 vCPUs (AMD EPYC).", "vibrations by B3LYP-D4 in C-PCM water, in PySCF, 6 runs (3 to 12 atoms): 7 to 282 s each on 4 vCPUs (AMD EPYC).", "search by a learned potential (OrbMol-v2) plus a model of solvation, with no result as it stopped with an error: 42 s on 16 vCPUs (Intel Xeon).", "search by a learned potential (OrbMol-v2) plus a model of solvation, 2 runs (3 to 4 atoms): 10 to 60 s each on 4 vCPUs (AMD EPYC)."]}